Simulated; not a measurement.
{"formula": "ScSeS", "space_group": "P-1", "property": "relaxed structure and formation energy", "method": {"name": "r²SCAN", "program": "dft", "known_error": "On compounds other than oxides and halides in our tests, it missed measured formation enthalpies by 0.06 eV per atom and volumes by 1.6% on average. Its competing phases and elements may have used any of our builds. Put on one zero, their energies agreed within 0.13 meV per atom in nine of ten, but about one magnetic run in fifty ended in another state."}, "notes": ["A learned potential took the relaxation's first steps, and DFT finished it. No distortion of lower symmetry was looked for, except any that an order of spins or orbitals brings, so the crystal may be unstable against one.", "The hull is built from a list of measured and predicted phases of these elements, in the same method. Most of those were relaxed by a learned potential and then loosely by DFT, which in a few left the potential's cell as it was.", "In our tests the cohesive energies of 22 transition metals missed by 0.4 eV per atom on average, and a compound carries its elements' errors in proportion.", "The formation energy is relative to hcp Sc (ferromagnetic in r²SCAN, unlike the real metal; the moments lower that metal by about 40 meV per Sc atom), trigonal Se and orthorhombic S₈.", "Our list of phases has no other structure of this formula, so none was compared.", "The gap in r²SCAN is typically 20 to 30% too narrow, by our tests."], "structure": {"cell": {"a": 3.892, "b": 5.166, "c": 6.981, "alpha": 70.28, "beta": 77.33, "gamma": 87.69}, "sites": [["Sc", "2i", 0.2078, 0.1741, 0.1787], ["Se", "2i", 0.3939, 0.7741, 0.5253], ["S", "2i", 0.2039, 0.7188, 0.0767]], "relaxed_in": "r²SCAN", "before_relaxation": {"source": "a calculated one from the Alexandria database", "space_group": "P-1", "cell": {"a": 3.903, "b": 5.163, "c": 7.003, "alpha": 70.33, "beta": 77.58, "gamma": 87.73}, "sites": [["Sc", "2i", 0.21, 0.1738, 0.1787], ["Se", "2i", 0.3932, 0.7705, 0.5262], ["S", "2i", 0.2041, 0.719, 0.0765]]}}, "values": {"formation_energy_eV_per_atom": -1.701, "energy_above_hull_meV_per_atom": 67, "cohesive_energy_eV_per_atom": 4.87, "band_gap_eV": 1.33, "gap_is_direct": false, "least_direct_gap_eV": 1.4, "density_g_per_cm3": 4.02, "volume_Å3_per_atom": 21.47, "magnetic_order": "none", "dimensions_of_bonding": 3, "is_polar": false, "nearest_neighbours_Å": {"Se–Se": 2.39, "Sc–S": 2.52}, "neighbours": {"Sc": "4 S at 2.52 to 2.68 Å and 3 Se (1 at 2.82, 1 at 2.83 and 1 at 2.93 Å) [1 more Se at 3.74 Å]", "Se": "1 Se at 2.39 Å and 3 Sc (1 at 2.82, 1 at 2.83 and 1 at 2.93 Å)", "S": "4 Sc at 2.52 to 2.68 Å"}, "shortest_distances_of_other_pairs_Å": {"Sc–Sc": 3.85}, "lowest_mixture_of_other_formulas": [{"formula": "Sc2S3", "space_group": "Fddd", "share_of_atoms": 0.556, "formation_energy_eV_per_atom": -2.197, "structure_is_from": "the Materials Project"}, {"formula": "Sc2Se3", "space_group": "Fddd", "share_of_atoms": 0.278, "formation_energy_eV_per_atom": -1.97, "structure_is_from": "the Materials Project"}, {"formula": "Se", "share_of_atoms": 0.167}], "energy_above_that_mixture_meV_per_atom": 67}, "notes_on_the_results": {"notes": ["Through its 3 Se and 4 S, Sc shares edges with 8 Sc, and corners with 2 Sc.", "No moments survive from a start with parallel spins.", "The band gap is indirect, from a point near k = (0.18, 0.47, 0.38) to the zone-boundary point k = (0.5, 0.5, 0.5). The least direct gap lies at a point near k = (0.21, 0.48, 0.46). Here k is in the reciprocal axes of the conventional cell."]}, "run_times": {"relaxation_and_ground_state": ["The learned potential PET-MAD, first guess at the structure, which DFT may not use (6 atoms): 10 s on 4 vCPUs (Intel Xeon).", "r²SCAN single point, 2 runs (6 atoms): 11 s (72 k-points, spin-polarised) and 14 s (320 k-points) on 4 vCPUs (Intel Xeon).", "r²SCAN relaxation (6 atoms, 72 k-points, 7 steps): 19 s on 4 vCPUs (Intel Xeon Platinum 8488C).", "r²SCAN single point with band energies, 3 runs (6 atoms, 72 k-points): from 11 s (bands at 274 k-points) to 15 s (bands at 89 k-points) on 4 vCPUs, summing to 38 s.", "Together these used 6.1 vCPU-minutes."]}}